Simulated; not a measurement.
{"material": "amorphous Ti₀.₈Hf₀.₂O₂ on monolayer WSe₂", "family": "amorphous insulators on monolayer channels", "design": {"channel": "WSe2", "host": "Ti", "guest": "Hf", "share": 0.2, "nitrogen": 0}, "what": "one cell of amorphous Ti₀.₈Hf₀.₂O₂", "formula": "Hf7Ti28O70", "method": "Quenched from the melt with the learned potential PET-MAD, which also gave the vibrations, and relaxed with its cell in r²SCAN (our DFT code). The gap with vibrations is from one snapshot, so its difference from the gap at rest is noisy. A gap is at Γ. It passes over one filled level for every 20 anions, and up to as many empty ones that are spread over fewer than ten atoms. The number of empty levels that are passed over is 1 in r²SCAN, 0 in HSE06, and in dielectric-dependent PBE0 0 at rest and 1 in the snapshot. So those four gaps may not all end on the same level. With no empty level passed over in each, and the same filled ones, the gaps would be 3.31, 4.52, 4.90 and 4.48 eV. Our DFT code is version 0.2.0, and VASP is version 6.6.1, in our patched build r10. PET-MAD gives forces in two ways, as the gradient of its energy and by a quicker direct prediction, which needn't agree with it. This cell was quenched with the gradient, and the glasses in the method's own check against measurements with the direct forces. The optical permittivity is from r²SCAN in VASP.", "check_against_measurements": {"summary": "This method failed its check, against 20 barriers for holes by photoemission on MoS₂ and WS₂ of one or more layers. A change of insulator was 1.31 eV off (root mean square), where 0.5 was allowed and predicting no change gives 1.28. The values were 1.0 eV off, and the worst, one each of TiO₂ and ZnO, 2.5 eV. Three changes of channel on silica were 0.95 eV off, against 0.57. Six conduction edges by internal photoemission were from 0.4 eV too low to 1.4 eV too high. These figures are from before hydrogen was tethered to the anions in the melt. The channel's gap, which the barrier for electrons subtracts, is unchecked, as are the density, the permittivity and the bonds.", "properties": {}}, "caveats": ["By our own rule, a cell is partly crystallised if its cations' strongest Bragg peak is over half a perfect crystal's. Glassy ones have 0.15 to 0.4 of it, and some lie between.", "The hybrid's gaps of these glasses can miss those of real films by about 2 eV either way. Silica's is 9.9 eV against a measured 8.9 (Afanas'ev and Stesmans, 2000)."], "quench_ps": 14.1, "partly_crystallised": false, "density_g_cm3": 4.577, "optical_permittivity_zz": 4.746, "gap_ev": {"r2scan": 3.395, "hse06": 4.517, "dielectric_dependent_pbe0": 4.902, "dielectric_dependent_pbe0_with_vibrations": 4.55}, "cations": {"Hf": {"anions_around": 6.571, "median_bond_angstrom": 2.107}, "Ti": {"anions_around": 5.429, "median_bond_angstrom": 1.914}}, "largest_force_left_ev_angstrom": 0.033, "structure_from_learned_potential": {"lattice_angstrom": [[11.143, 0.0, 0.0], [0.0, 11.143, 0.0], [0.0, 0.0, 11.143]], "sites_fractional": [["O", 0.6453, 0.8155, 0.3783], ["Hf", 0.9741, 0.4811, 0.2065], ["Ti", 0.0445, 0.8675, 0.7735], ["O", 0.8341, 0.4326, 0.5936], ["Ti", 0.1196, 0.9763, 0.0213], ["Ti", 0.3317, 0.1796, 0.4049], ["O", 0.73, 0.2557, 0.4129], ["O", 0.708, 0.9069, 0.5994], ["O", 0.7512, 0.9439, 0.089], ["O", 0.3007, 0.1486, 0.5697], ["O", 0.5071, 0.8005, 0.7359], ["O", 0.9352, 0.7795, 0.6828], ["O", 0.7751, 0.0653, 0.2936], ["Ti", 0.6165, 0.1539, 0.2977], ["O", 0.1002, 0.5125, 0.6098], ["Ti", 0.6362, 0.191, 0.7766], ["Hf", 0.8953, 0.188, 0.368], ["Ti", 0.193, 0.6406, 0.5668], ["Hf", 0.4813, 0.4586, 0.9223], ["Ti", 0.2888, 0.4875, 0.14], ["O", 0.8816, 0.8696, 0.3357], ["O", 0.7601, 0.1983, 0.6685], ["O", 0.0092, 0.8718, 0.1325], ["O", 0.0898, 0.0194, 0.6429], ["O", 0.5571, 0.0119, 0.2271], ["Ti", 0.2166, 0.3378, 0.8818], ["Ti", 0.5225, 0.6523, 0.6718], ["O", 0.186, 0.0932, 0.1072], ["O", 0.6868, 0.6662, 0.6215], ["Ti", 0.4683, 0.9196, 0.3608], ["O", 0.1562, 0.9928, 0.8608], ["O", 0.6662, 0.2394, 0.1573], ["O", 0.0832, 0.7296, 0.476], ["O", 0.4965, 0.1365, 0.6883], ["O", 0.2805, 0.5797, 0.4498], ["Ti", 0.9853, 0.4247, 0.5349], ["O", 0.6125, 0.4577, 0.4852], ["Ti", 0.6556, 0.5696, 0.1585], ["Ti", 0.8905, 0.9714, 0.1978], ["O", 0.2289, 0.643, 0.134], ["O", 0.7989, 0.5057, 0.192], ["O", 0.9547, 0.2958, 0.2268], ["O", 0.1716, 0.7862, 0.6984], ["Ti", 0.3273, 0.7879, 0.7626], ["Ti", 0.112, 0.2222, 0.1843], ["O", 0.3525, 0.9562, 0.7275], ["O", 0.32, 0.7289, 0.9085], ["O", 0.364, 0.3956, 0.7855], ["O", 0.9521, 0.0565, 0.0109], ["Ti", 0.7038, 0.304, 0.0194], ["O", 0.635, 0.459, 0.0288], ["O", 0.9863, 0.2366, 0.7818], ["O", 0.5737, 0.33, 0.6761], ["O", 0.9086, 0.9938, 0.7839], ["O", 0.221, 0.8487, 0.0747], ["Ti", 0.4019, 0.282, 0.6643], ["O", 0.2018, 0.2297, 0.318], ["Ti", 0.9634, 0.4902, 0.9045], ["Ti", 0.6581, 0.6601, 0.4385], ["O", 0.6783, 0.7223, 0.1269], ["O", 0.0422, 0.7972, 0.9217], ["O", 0.5511, 0.5603, 0.8008], ["Ti", 0.0861, 0.731, 0.0837], ["O", 0.112, 0.453, 0.8426], ["O", 0.4386, 0.5862, 0.0591], ["O", 0.8754, 0.3635, 0.981], ["O", 0.0125, 0.6665, 0.2334], ["O", 0.6361, 0.0221, 0.8092], ["O", 0.1446, 0.4071, 0.1702], ["O", 0.9884, 0.4807, 0.3864], ["Hf", 0.438, 0.4949, 0.4177], ["Ti", 0.7411, 0.9463, 0.449], ["Ti", 0.9508, 0.2103, 0.9328], ["O", 0.8667, 0.5732, 0.8127], ["O", 0.3442, 0.6482, 0.6722], ["O", 0.0015, 0.0854, 0.2545], ["O", 0.3806, 0.442, 0.2577], ["O", 0.581, 0.5784, 0.3045], ["O", 0.4985, 0.6473, 0.5039], ["O", 0.0062, 0.5766, 0.0343], ["O", 0.8224, 0.6513, 0.4293], ["O", 0.3208, 0.3879, 0.0046], ["O", 0.3808, 0.3527, 0.52], ["Ti", 0.3678, 0.7493, 0.0667], ["Hf", 0.5346, 0.9615, 0.6423], ["Hf", 0.9322, 0.1171, 0.6507], ["Ti", 0.9573, 0.7244, 0.378], ["O", 0.2566, 0.2087, 0.7832], ["O", 0.8758, 0.0489, 0.4946], ["O", 0.0985, 0.2633, 0.9937], ["O", 0.4965, 0.8503, 0.0136], ["O", 0.5722, 0.2877, 0.9099], ["O", 0.7692, 0.174, 0.9199], ["Ti", 0.2327, 0.0646, 0.7056], ["Hf", 0.7789, 0.9726, 0.9095], ["O", 0.7573, 0.8033, 0.8574], ["O", 0.595, 0.0372, 0.4514], ["Ti", 0.8034, 0.7088, 0.7373], ["O", 0.3448, 0.029, 0.3531], ["Ti", 0.6988, 0.3471, 0.5562], ["Ti", 0.5924, 0.865, 0.1378], ["O", 0.449, 0.8072, 0.2293], ["O", 0.4802, 0.2276, 0.3421], ["O", 0.4386, 0.8798, 0.513], ["O", 0.9869, 0.2545, 0.5188]]}, "structure_after_r2scan": {"lattice_angstrom": [[10.694, -0.278, 0.047], [-0.278, 11.225, 0.045], [0.047, 0.045, 11.22]], "sites_fractional": [["O", 0.6541, 0.8216, 0.3786], ["Hf", 0.971, 0.4708, 0.2107], ["Ti", 0.0297, 0.8617, 0.7932], ["O", 0.8274, 0.4373, 0.6055], ["Ti", 0.141, 0.9834, 0.0353], ["Ti", 0.3179, 0.1814, 0.4074], ["O", 0.7371, 0.2514, 0.4198], ["O", 0.7287, 0.9529, 0.6032], ["O", 0.7642, 0.9505, 0.0937], ["O", 0.274, 0.1452, 0.5684], ["O", 0.5095, 0.8088, 0.7163], ["O", 0.9167, 0.7735, 0.7031], ["O", 0.7875, 0.0768, 0.297], ["Ti", 0.6201, 0.1611, 0.3033], ["O", 0.0985, 0.5197, 0.5991], ["Ti", 0.619, 0.1921, 0.778], ["Hf", 0.9191, 0.2086, 0.3765], ["Ti", 0.1987, 0.6418, 0.5463], ["Hf", 0.4928, 0.4673, 0.9083], ["Ti", 0.2995, 0.4897, 0.1315], ["O", 0.8851, 0.8811, 0.3361], ["O", 0.7507, 0.2012, 0.675], ["O", 0.0304, 0.8744, 0.1529], ["O", 0.0648, 0.9986, 0.6637], ["O", 0.5625, 0.0132, 0.2322], ["Ti", 0.2128, 0.3401, 0.8733], ["Ti", 0.5191, 0.6601, 0.6578], ["O", 0.2177, 0.1066, 0.1071], ["O", 0.6911, 0.6843, 0.6052], ["Ti", 0.4522, 0.9273, 0.3554], ["O", 0.1541, 0.9928, 0.8723], ["O", 0.6571, 0.2458, 0.1616], ["O", 0.095, 0.7463, 0.4712], ["O", 0.4883, 0.143, 0.6651], ["O", 0.2763, 0.5733, 0.4281], ["Ti", 0.9806, 0.4121, 0.5471], ["O", 0.6104, 0.4483, 0.4784], ["Ti", 0.6521, 0.5715, 0.1498], ["Ti", 0.9095, 0.9873, 0.1982], ["O", 0.2447, 0.6456, 0.122], ["O", 0.7943, 0.498, 0.1876], ["O", 0.9503, 0.2842, 0.2017], ["O", 0.158, 0.7843, 0.7204], ["Ti", 0.3237, 0.7927, 0.7581], ["Ti", 0.1167, 0.2241, 0.1724], ["O", 0.3443, 0.9584, 0.7177], ["O", 0.3463, 0.7366, 0.9035], ["O", 0.3623, 0.4051, 0.7748], ["O", 0.9792, 0.0674, 0.0457], ["Ti", 0.6976, 0.3005, 0.0183], ["O", 0.6466, 0.4606, 0.0138], ["O", 0.9823, 0.2008, 0.7881], ["O", 0.5679, 0.3367, 0.683], ["O", 0.8798, 0.9802, 0.8195], ["O", 0.2411, 0.8519, 0.0708], ["Ti", 0.3887, 0.284, 0.6608], ["O", 0.1968, 0.2434, 0.3204], ["Ti", 0.9622, 0.4848, 0.9109], ["Ti", 0.6662, 0.6675, 0.4297], ["O", 0.6997, 0.7231, 0.1388], ["O", 0.0361, 0.7866, 0.9415], ["O", 0.5696, 0.5752, 0.7865], ["Ti", 0.0922, 0.7313, 0.0883], ["O", 0.1022, 0.4465, 0.8277], ["O", 0.465, 0.5935, 0.0543], ["O", 0.8723, 0.351, 0.9756], ["O", 0.0258, 0.6537, 0.2416], ["O", 0.6018, 0.0241, 0.8038], ["O", 0.1507, 0.4092, 0.1691], ["O", 0.9662, 0.413, 0.3861], ["Hf", 0.4379, 0.486, 0.4065], ["Ti", 0.7549, 0.9631, 0.4392], ["Ti", 0.9414, 0.1924, 0.9375], ["O", 0.8541, 0.5595, 0.8252], ["O", 0.336, 0.6559, 0.6604], ["O", 0.0236, 0.0944, 0.2699], ["O", 0.3963, 0.4357, 0.2418], ["O", 0.5855, 0.5815, 0.301], ["O", 0.4991, 0.6388, 0.4944], ["O", 0.0122, 0.5681, 0.0406], ["O", 0.8387, 0.6487, 0.4164], ["O", 0.3237, 0.4027, 0.9918], ["O", 0.3649, 0.3505, 0.5159], ["Ti", 0.3846, 0.754, 0.0633], ["Hf", 0.5312, 0.9719, 0.6254], ["Hf", 0.8973, 0.0861, 0.6625], ["Ti", 0.969, 0.7419, 0.3668], ["O", 0.258, 0.2091, 0.7808], ["O", 0.8989, 0.0561, 0.4858], ["O", 0.102, 0.2682, 0.9897], ["O", 0.5405, 0.8639, 0.0171], ["O", 0.5607, 0.2884, 0.9078], ["O", 0.7538, 0.1606, 0.9312], ["Ti", 0.2172, 0.061, 0.7093], ["Hf", 0.7203, 0.9465, 0.9144], ["O", 0.7268, 0.781, 0.8624], ["O", 0.5898, 0.0353, 0.4477], ["Ti", 0.7829, 0.6859, 0.7504], ["O", 0.3284, 0.0301, 0.3504], ["Ti", 0.6929, 0.3447, 0.5583], ["Ti", 0.6141, 0.8656, 0.1593], ["O", 0.4493, 0.8077, 0.2242], ["O", 0.4795, 0.2285, 0.353], ["O", 0.4267, 0.8752, 0.5045], ["O", 0.9854, 0.2493, 0.551]]}, "run_times": ["r²SCAN and HSE06 on the channel in our DFT code, 2 runs (3 to 12 atoms): 24 to 45 s each on 16 vCPUs (AMD EPYC, Intel Xeon).", "melt and quench of the film with PET-MAD, 16 runs (132 atoms): 1,188 to 2,340 s each on 4 vCPUs (AMD EPYC, Intel Xeon).", "relaxation of the sheet on the film with PET-MAD and D3, 16 runs (168 atoms): 568 to 807 s each on 4 vCPUs (AMD EPYC).", "r²SCAN+rVV10 relaxation of the stack in our DFT code, 16 runs (168 atoms): 85 to 200 s each on 16 vCPUs (AMD EPYC, Intel Xeon).", "melt, quench and vibrations of the glass with PET-MAD, on its energy's gradient, 6 runs (105 atoms): 3,963 to 4,126 s each on 4 vCPUs (AMD EPYC).", "r²SCAN relaxation of the glass in our DFT code, 6 runs (105 atoms): 159 to 551 s each on 16 vCPUs (AMD EPYC, Intel Xeon).", "levels of the glass in our DFT code, once with HSE06 and twice with dielectric-dependent PBE0, 6 runs (105 atoms): 315 to 553 s each on 16 vCPUs (AMD EPYC, Intel Xeon)."]}